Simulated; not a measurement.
{"series": "Interstitials at the perfect screw dislocation (glide set) in ZnTe", "what_changes": "the defect", "about": "These values are gathered from the members' own records, and the series may have further members that aren't given here. A pair of members is compared in the methods that have both. The methods disagree on it if two put it in opposite orders, each by more than any stated margin, and it's otherwise too close to tell if one is within that margin. Signs are counted likewise. A percentage is null where the mean size is within the margin. Agreement between methods doesn't show that they're right.", "quantities": [{"quantity": "the binding energy at the best place found, with the Fermi level at mid-gap unless a note says otherwise, in eV (positive for attraction)", "methods_and_checks": ["Plane-wave PAW DFT, on periodic arrays of dislocations 1 to 4 nm apart. r²SCAN relaxed the structures, and the other methods are single points. This kind of calculation missed its small check against measurements. In Si, r²SCAN binds neutral O 44% and neutral B 90% more strongly than measured, and neutral Au 53% more weakly, though measurements average over sites. A weaker check of sites, mostly against images of nitride alloys, passed with 9 of 10: in eight cases in GaN, AlN and diamond (four from one experiment) r²SCAN puts the solute on the observed side of the core, as its size alone would, and in GaN it picks the dislocation that gathers more Al, but not the one that gathers more Mg. Binding energies in other hosts, and the charge levels, are unchecked."], "members": [{"member": "H", "note": "Its charge is −1 at the core and +1 in the perfect crystal.", "r²SCAN": 1.69, "HSE06": 1.45, "dielectric-dependent r²SCAN hybrid": 1.69}, {"member": "Li", "note": "Its charge is +1 at the core and +1 in the perfect crystal. Its record lists doubts.", "r²SCAN": 0.46, "HSE06": 0.44, "dielectric-dependent r²SCAN hybrid": 0.49}, {"member": "Na", "note": "Its charge is +1 at the core and +1 in the perfect crystal. Its record lists doubts.", "r²SCAN": 0.61, "HSE06": 0.6, "dielectric-dependent r²SCAN hybrid": 0.63}, {"member": "Cl", "note": "Its charge is 0 at the core and −1 in the perfect crystal. Its record lists doubts.", "r²SCAN": 1.99, "HSE06": 1.97, "dielectric-dependent r²SCAN hybrid": 1.97}, {"member": "Cu", "note": "Its charge is +1 at the core and +1 in the perfect crystal.", "r²SCAN": 0.93, "HSE06": 0.89, "dielectric-dependent r²SCAN hybrid": 0.92}, {"member": "Ag", "note": "Its charge is +1 at the core and +1 in the perfect crystal. Its record lists doubts.", "r²SCAN": 0.83, "HSE06": 0.84, "dielectric-dependent r²SCAN hybrid": 0.86}], "agreement": {"margin": 0.03, "all methods": {"on_each_member's_sign": {"agree": 6, "disagree": 0}, "on_each_pair's_order": {"agree": 15, "disagree": 0}}, "HSE06 against r²SCAN": {"on_each_member's_sign": {"agree": 6, "disagree": 0}, "on_each_pair's_order": {"agree": 15, "disagree": 0}, "mean_difference": -0.0533, "mean_absolute_difference_as_percent_of_the_mean_size": 5.2, "mean_absolute_difference_in_changes_between_members_as_percent_of_their_mean_size": 12.2}, "dielectric-dependent r²SCAN hybrid against r²SCAN": {"on_each_member's_sign": {"agree": 6, "disagree": 0}, "on_each_pair's_order": {"agree": 15, "disagree": 0}, "mean_difference": 0.00833, "mean_absolute_difference_as_percent_of_the_mean_size": 1.7, "mean_absolute_difference_in_changes_between_members_as_percent_of_their_mean_size": 3.5}}}]}